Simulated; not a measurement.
{"formula": "Sr3Rh2Sb3", "space_group": "Cmcm", "property": "electric field gradients and quadrupole couplings", "method": {"name": "r²SCAN+rVV10", "program": "dft", "known_error": "In our tests on 74 crystals, 83 quadrupole couplings of various elements lay typically 10% from the measured ones, and within 25% four times in five, though small ones can be far off."}, "notes": ["The gradients are for atoms at rest. Vzz is the tensor's principal value of largest size. A coupling is the size of eQVzz/h, for the isotope's tabulated quadrupole moment Q (Stone, IAEA, INDC(NDS)-0833, 2021). A site's number counts its element's sites in the structure's order.", "Spin–orbit coupling is left out, which can move the gradients at and beside Sb. In our tests it moved some heavy elements' by next to nothing, and Bi's in Bi₂Se₃ by over half."], "caution": "Some of these results are doubtful; see the notes after them.", "values": {"sites": {"Sr1": {"Vzz_1e21_V_per_m2": 3.13, "asymmetry": 0.97, "isotope": "87Sr", "quadrupole_coupling_size_MHz": 23.1, "highest_NQR_line_MHz": 3.53}, "Sr2": {"Vzz_1e21_V_per_m2": -2.84, "asymmetry": 0.7, "isotope": "87Sr", "quadrupole_coupling_size_MHz": 21.0, "highest_NQR_line_MHz": 3.35}, "Rh": {"Vzz_1e21_V_per_m2": 4.8, "asymmetry": 0.07}, "Sb1": {"Vzz_1e21_V_per_m2": -9.94, "asymmetry": 0.97, "isotope": "121Sb", "quadrupole_coupling_size_MHz": 131, "highest_NQR_line_MHz": 34.7}, "Sb2": {"Vzz_1e21_V_per_m2": 22.0, "asymmetry": 0.12, "Vzz_axis": "at 74° to its shortest bond (to Rh)", "isotope": "121Sb", "quadrupole_coupling_size_MHz": 289, "highest_NQR_line_MHz": 86.3}}}, "structure": {"cell": {"a": 4.63, "b": 11.631, "c": 15.623}, "sites": [["Sr", "4c", 0, 0.1382, 0.25], ["Sr", "8f", 0, 0.4241, 0.1091], ["Rh", "8f", 0, 0.2886, 0.5987], ["Sb", "4c", 0, 0.8351, 0.25], ["Sb", "8f", 0, 0.1423, 0.0369]], "relaxed_in": "r²SCAN+rVV10", "starting_structure": "a calculated one from the Alexandria database"}, "ground_state": {"method": "r²SCAN+rVV10", "program": "dft", "energy_above_hull_meV_per_atom": 50, "magnetic_order": "none"}, "notes_on_the_results": {"notes": ["By Löwdin's projections, Sb1's p orbital along the axis of Vzz holds 1.32 electrons, and the two across it 1.23 each on average; Sb2's p orbital along the axis of Vzz holds 1.03 electrons, and the two across it 1.20 each on average. These counts move charge from anions to cations, so they compare only between sites with like neighbours, and to about 0.03 electron. In our tests an imbalance of under 0.2 electron followed the gradient poorly.", "At Sr1, Sr2 and Rh, a coarser mesh of k-points may change the gradient by up to a quarter, or by 0.04 × 10²¹ V/m² where it is small.", "Where the asymmetry is near 1, Vzz's sign and axis say little."]}, "run_times": {"this_property": ["r²SCAN+rVV10 single point with electric field gradients, 2 runs (16 atoms): 22 s (288 k-points) and 31 s (480 k-points) on 16 vCPUs (AMD EPYC).", "r²SCAN+rVV10 single point (16 atoms, 288 k-points): 20 s on 16 vCPUs (AMD EPYC).", "Together these used 19 vCPU-minutes."]}}